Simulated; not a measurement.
{"formula": "La3Cu2Sn3", "space_group": "Cmcm", "property": "plasma frequency and Fermi velocity", "method": {"name": "r²SCAN", "program": "The DFT code and BoltzTraP2 26.3.1", "known_error": "In our tests on 28 metals, its plasma frequencies missed the measured ones by 13% in the median and were mostly too high, most of all in the magnets Fe and FeSn, at 1.7 and 2.6 times the measured."}, "notes": ["BoltzTraP2 interpolated the bands from 620 irreducible k-points. The sums over the Fermi surface are at 300 K, without spin–orbit coupling. The plasma frequency is Drude's, unscreened. All electrons are taken to have one mean free path λ, which isn't calculated. Correlations that make electrons heavier are left out.", "These are the figures of the magnetic order that is given, and can change much with that order.", "The remaining notes are on the crystal's structure and ground state.", "r²SCAN can give a metal moments that are too large, or that the real one lacks, and can choose the wrong order."], "caution": "The crystal's structure or ground state is in some doubt; see the notes after the results.", "structure": {"cell": {"a": 4.625, "b": 11.502, "c": 15.64}, "sites": [["La", "4c", 0, 0.1259, 0.25], ["La", "8f", 0, 0.4123, 0.1118], ["Cu", "8f", 0, 0.2904, 0.5964], ["Sn", "4c", 0, 0.8271, 0.25], ["Sn", "8f", 0, 0.1242, 0.0383]], "relaxed_in": "r²SCAN", "starting_structure": "a calculated one from the Alexandria database"}, "values": {"plasma_frequency_eV": 1.85, "rms_fermi_velocity_1e5_m_per_s": 2.71, "resistivity_times_mean_free_path_1e-16_ohm_m2": 43.2, "lowest_plasma_frequency_eV": 1.55, "highest_plasma_frequency_eV": 2.06, "resistivity_times_mean_free_path_along_best_axis_1e-16_ohm_m2": 34.3, "resistivity_times_mean_free_path_along_worst_axis_1e-16_ohm_m2": 56.3}, "ground_state": {"method": "r²SCAN", "program": "dft", "energy_above_hull_meV_per_atom": 49, "magnetic_order": "antiferromagnetic", "kind_of_order_is_decided_in_this_method": false}, "notes_on_the_results": {"notes": ["The plasma frequency is 2.06 eV along a, 1.91 along b and 1.55 along c, with a root mean square of 1.85. On their own k-mesh, these sums have 0.46 states per eV and atom at the Fermi level.", "The resistivity times λ is 34.3 × 10⁻¹⁶ Ω m² along a, 44.3 along b and 56.3 along c, with a harmonic mean of 43.2.", "The remaining notes are on the crystal's structure and ground state.", "The magnetic order is undecided, since the lowest states are too close to rank with confidence."]}, "run_times": {"this_property": ["r²SCAN single point with band energies, 8 runs (16 atoms, 288 k-points, spin-polarised): from 99 s (bands at 96 k-points) to 7.1 min (bands at 320 k-points) on 16 vCPUs (Intel Xeon), summing to 37 min.", "BoltzTraP2, band interpolation and Boltzmann transport, 4 runs (16 atoms): from 3 s (16 bands, 42 irreducible k-points) to 6 s (18 bands, 620 irreducible k-points) on 4 vCPUs (AMD EPYC), summing to 16 s.", "Together these used 9.8 vCPU-hours."]}}